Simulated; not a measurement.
{"formula": "C23H16O", "space_group": "P-1", "property": "orbital make-up of the electronic states", "method": {"name": "r²SCAN+rVV10, with Löwdin's projections of the states", "program": "our DFT code", "known_error": "In our tests on 61 crystals, our DFT code and VASP agreed within 0.05 eV on a centre and 1 point on a share nine times in ten, but another choice of orbitals often changes a share by 10 to 60% of itself, and typically moves a centre by 0.1 eV, or by 0.3 for an early metal's d and 0.7 for a metal's p."}, "notes": ["Our DFT code projects the states on free atoms' orbitals, made orthogonal by Löwdin's method, and our own script averages over energy, so counts and shares are approximate.", "A shell's centre is the mean energy of the middle 80% of its filled states, over all its element's atoms, and its marks are the means around their 10% and 90% points. Its count includes its share of the bonds, so a formally empty shell has one too.", "What a shell has below the lowest energy that is counted, as in the 2s bands of N, O and F, is left out, so its count can be short.", "Energies are from the valence-band top, and states are counted down to −12 eV. A shell may have gaps between its marks, so its centre is a mean and needn't be a level. Weight in a distant band can pull a mark far out, and the centre too.", "The shares of the highest filled and the lowest empty state are means over any states that are degenerate with them. Those within 0.3 eV can differ, since a flatter band nearby can outweigh that state.", "The rest of the states lies in shells that aren't named, such as most elements' outer s, or in no orbital, as between the atoms.", "The remaining notes are on the crystal's structure and ground state.", "In a crystal of molecules, the gap in r²SCAN+rVV10 was typically 35 to 45% narrower than by G₀W₀ in our tests."], "values": {"filled_shells": {"C 2p": {"electrons_per_atom": 2.8, "centre_eV": -4.77, "lower_mark_eV": -9.6, "upper_mark_eV": -1.1}, "H 1s": {"electrons_per_atom": 0.7, "centre_eV": -5.81, "lower_mark_eV": -9.9, "upper_mark_eV": -3.1}, "O 2p": {"electrons_per_atom": 4.6, "centre_eV": -3.68, "lower_mark_eV": -6.9, "upper_mark_eV": -0.8}}, "shares_within_0.3_eV_of_the_valence_band_top_percent": {"C 2p": 94, "O 2p": 5, "the rest": 1}, "shares_within_0.3_eV_of_the_conduction_band_bottom_percent": {"C 2p": 76, "O 2p": 19, "H 1s": 1, "the rest": 5}, "shares_of_the_highest_filled_state_percent": {"C 2p": 94, "O 2p": 5, "the rest": 1}, "shares_of_the_lowest_empty_state_percent": {"C 2p": 76, "O 2p": 19, "H 1s": 1, "the rest": 5}}, "structure": {"cell": {"a": 9.156, "b": 8.834, "c": 10.51, "alpha": 97.33, "beta": 116.58, "gamma": 88.07}, "sites": [["C", "2i", 0.0292, 0.1374, 0.1431], ["C", "2i", 0.0679, 0.8773, 0.6421], ["C", "2i", 0.0982, 0.1538, 0.3973], ["C", "2i", 0.0753, 0.6282, 0.3694], ["C", "2i", 0.1311, 0.8948, 0.8917], ["C", "2i", 0.1485, 0.1645, 0.2881], ["C", "2i", 0.1123, 0.745, 0.3106], ["C", "2i", 0.1809, 0.9013, 0.7836], ["C", "2i", 0.2173, 0.1708, 0.5421], ["C", "2i", 0.1987, 0.5653, 0.4829], ["C", "2i", 0.2196, 0.5431, 0.0435], ["C", "2i", 0.2551, 0.4333, 0.1359], ["C", "2i", 0.2607, 0.52, 0.9303], ["C", "2i", 0.2729, 0.7973, 0.3644], ["C", "2i", 0.3163, 0.1962, 0.3285], ["C", "2i", 0.331, 0.299, 0.1145], ["C", "2i", 0.3364, 0.3864, 0.9085], ["C", "2i", 0.3774, 0.201, 0.5779], ["C", "2i", 0.3711, 0.2759, 0.9996], ["C", "2i", 0.3718, 0.1813, 0.2125], ["C", "2i", 0.3591, 0.618, 0.5372], ["C", "2i", 0.4295, 0.2177, 0.4721], ["C", "2i", 0.3986, 0.7348, 0.4787], ["H", "2i", 0.0494, 0.4138, 0.6731], ["H", "2i", 0.0158, 0.7957, 0.223], ["H", "2i", 0.0644, 0.1421, 0.058], ["H", "2i", 0.1048, 0.8828, 0.5581], ["H", "2i", 0.1795, 0.1594, 0.6247], ["H", "2i", 0.16, 0.6465, 0.0599], ["H", "2i", 0.1707, 0.4724, 0.5271], ["H", "2i", 0.2209, 0.9145, 0.0034], ["H", "2i", 0.2344, 0.6068, 0.8593], ["H", "2i", 0.2241, 0.4517, 0.2249], ["H", "2i", 0.308, 0.9248, 0.8116], ["H", "2i", 0.3023, 0.8881, 0.3186], ["H", "2i", 0.3697, 0.3705, 0.821], ["H", "2i", 0.4303, 0.1715, 0.9843], ["H", "2i", 0.4679, 0.2139, 0.6893], ["H", "2i", 0.4553, 0.564, 0.622], ["O", "2i", 0.4459, 0.067, 0.1995]], "relaxed_in": "r²SCAN+rVV10", "starting_structure": "a measured one from the Crystallography Open Database"}, "ground_state": {"method": "r²SCAN+rVV10", "program": "our DFT code", "energy_above_hull_meV_per_atom": 176, "magnetic_order": "none"}, "notes_on_the_results": {"notes": ["The remaining notes are on the crystal's structure and ground state.", "Its volume ends 8% smaller and its cell's b ends 7% shorter than in the measured structure from which it began. The calculation leaves out thermal and zero-point expansion."]}, "run_times": {"this_property": ["Our DFT code, r²SCAN+rVV10 single point with density of states (80 atoms, 3×3×3 k-mesh, 294-point k-mesh for the density of states): 4.6 min on 16 vCPUs (Intel Xeon)."]}}